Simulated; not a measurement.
{"material": "amorphous SiO₂/largely crystalline HfO₂ with an oxide layer of 50% La and 50% Na", "family": "dipole layers between amorphous silica and largely crystalline hafnia", "design": {"dopant": "Na", "codopant": "La", "share": 50}, "added_cations_1e14_per_cm2": {"La": 3.63, "Na": 3.63}, "method": "Learned potentials made this structure. NEP89 quenched the two films, and PET-MAD relaxed them, and then, with every mass set to 25 u, melted the middle of the stack at 5000 K, held it at 3200 K for 4.5 ps, cooled it to 1400 K in 9 ps and then to 100 K, and relaxed it. r²SCAN at 500 eV (PAW, Γ point, dipole correction) then relaxed it for up to 12 steps, towards 0.12 eV/Å. Atoms tagged 0 stayed where the potentials put them, and those tagged 2 moved as one body. The undoped stacks' and crystalline oxides' values were calculated beforehand in the DFT code, with the same PAW files. A threshold shift is the vacuum step of a blank, which is the same stack with a layer of HfO₂, less this stack's.", "check_against_measurements": "This method missed its check: for six elements, differences between mean shifts were 0.32 V off, where 0.25 was allowed and predicting no change gives 0.44. That supports a large change's direction, and not its size. The other quantities are unchecked. No measured shift was compared for Na.", "limits": "There is no silicon channel, gate metal or fixed charge, and the layer was put at the interface by hand. The potentials have no explicit long-range electrostatics. PET-MAD's energies favour large dipoles more than r²SCAN's do, so it probably exaggerates differences between layers. The slab's free faces can set its gap. The melt's height is fixed by an assumed volume for each oxide, which the added thickness mostly repeats.", "note": "This is one small glass. Its step scatters from glass to glass by 0.6 to 1.2 V, depending on the layer, so only the mean of many is a prediction. A state's shares are as the DFT code divides it among the atoms, and another division would give other shares.", "zero_of_the_shifts": "The blank only adds HfO₂ to HfO₂, which should shift nothing, yet its vacuum step lies 0.26 ± 0.05 V from that of the stack with no layer, for an unknown cause. So the zero of these shifts is unsure by about that much, and those from the blank were mostly more negative than the measured ones.", "threshold_shift_of_all_cells_V": {"mean": -1.167, "standard_error": 0.083, "cells": 125, "mean_from_the_stack_with_no_layer": -0.897}, "r2SCAN": {"vacuum_step_hafnia_less_silica_eV": -0.152, "slab_gap_eV": 4.083, "highest_filled_state_shares": {"Si": 0.0, "O": 0.96, "Hf": 0.04, "La": 0.0, "Na": 0.0}, "lowest_empty_state_shares": {"Si": 0.0, "O": 0.44, "Hf": 0.54, "La": 0.01, "Na": 0.0}, "threshold_shift_V": -1.328, "largest_force_left_eV_per_angstrom": 0.081, "dopants": {"La": {"effective_coordination_number": 5.77, "oxygen_bond_angstrom": 2.441, "share_of_its_oxygens_on_Si": 0.5, "share_of_its_oxygens_on_Hf": 0.6}, "Na": {"effective_coordination_number": 5.02, "oxygen_bond_angstrom": 2.441, "share_of_its_oxygens_on_Si": 0.63, "share_of_its_oxygens_on_Hf": 0.53}}, "Si_O_Si_bridges": 42, "oxygens_on_one_Si": 12, "O_O_bonds": 0}, "structure_from_the_learned_potentials": {"cell_angstrom": [10.5, 10.5, 29.0], "elements": "Si O Si O O O O O O Si O O Si O O O Si O O O Si O O O Si O O O O O Si O Si Si Si Si Si Si O O O O O Si Si O O O Si O O Si O Si Si O O Si O Si O O O O Si O O O O O Si O O Hf O O O O O O O O Hf Hf O Hf O O Hf O O O O O O O O O Hf Hf Hf Hf Hf Hf Hf O Hf O O O O O Hf Hf Hf Hf O O O Hf O O O Hf O O O Hf O O O O O Hf Hf O O O O Hf O Hf O O La O La O La Na O O O Na O Na Na La O O", "tags": "0010100110000100011111110000010100001110001101101101011001100100011011102112212211121121212121122212121112211112112122112222112222121221121212211111111111111111", "positions_angstrom": [[4.132, 8.754, 6.039], [2.688, 8.373, 5.337], [9.499, 0.284, 12.618], [7.721, 10.191, 6.4], [9.078, 9.656, 11.515], [3.812, 10.216, 6.647], [1.936, 1.716, 6.157], [4.936, 1.733, 10.173], [3.444, 10.109, 10.546], [5.612, 3.394, 6.751], [0.353, 2.418, 8.247], [10.269, 0.332, 6.753], [8.254, 7.881, 8.574], [9.557, 2.878, 10.407], [8.756, 3.938, 8.009], [3.432, 5.638, 8.457], [9.342, 2.672, 8.84], [2.471, 1.912, 11.016], [1.446, 5.674, 12.667], [7.07, 3.054, 10.659], [3.415, 8.648, 11.209], [4.847, 4.387, 10.791], [8.693, 4.158, 12.557], [1.353, 6.477, 10.11], [0.407, 1.832, 6.709], [3.043, 1.366, 8.427], [9.001, 9.326, 8.557], [4.945, 4.82, 6.327], [0.233, 7.231, 5.658], [1.992, 8.225, 11.923], [9.237, 6.753, 6.097], [3.645, 7.699, 9.901], [8.638, 3.799, 6.382], [2.546, 6.866, 9.082], [3.883, 5.871, 6.902], [1.753, 7.31, 6.184], [1.033, 6.854, 11.681], [7.523, 3.21, 16.068], [4.662, 2.308, 13.412], [9.83, 2.774, 5.882], [2.514, 5.866, 6.007], [5.71, 3.415, 8.355], [1.85, 2.831, 13.345], [1.957, 1.461, 12.498], [7.04, 8.724, 6.181], [6.412, 3.877, 15.135], [0.552, 0.683, 12.335], [8.46, 1.379, 8.363], [5.604, 3.208, 9.997], [8.528, 1.558, 12.421], [4.424, 7.41, 6.927], [8.593, 8.121, 11.56], [5.634, 8.903, 5.377], [5.863, 8.634, 13.164], [8.398, 2.958, 11.57], [9.16, 6.843, 7.72], [8.917, 5.226, 5.669], [3.461, 1.142, 9.984], [7.985, 7.512, 10.125], [3.354, 1.25, 6.858], [6.888, 8.104, 7.702], [9.94, 7.252, 11.904], [7.098, 3.296, 6.085], [4.581, 2.198, 6.347], [8.854, 0.055, 7.513], [4.509, 0.462, 15.42], [5.661, 10.258, 13.147], [1.863, 7.658, 7.804], [7.282, 8.072, 12.515], [4.671, 8.146, 12.11], [4.551, 0.772, 13.839], [8.114, 7.74, 5.434], [9.179, 1.634, 23.609], [9.495, 0.557, 15.975], [7.805, 5.124, 20.019], [6.37, 1.632, 23.659], [9.18, 5.136, 23.606], [7.858, 8.717, 20.022], [1.44, 3.383, 21.847], [3.935, 8.633, 23.61], [5.324, 8.15, 19.372], [1.867, 2.409, 17.702], [10.443, 8.34, 17.532], [10.474, 10.381, 23.235], [7.662, 1.776, 19.977], [2.966, 3.413, 19.2], [3.93, 1.639, 23.605], [3.526, 5.566, 14.971], [7.807, 1.634, 22.136], [6.92, 3.487, 17.602], [3.971, 6.882, 21.65], [0.82, 7.489, 15.907], [9.186, 8.635, 23.609], [2.363, 1.576, 20.031], [1.395, 6.99, 18.485], [3.927, 5.137, 23.61], [6.369, 5.132, 23.66], [3.965, 3.39, 21.65], [0.0, 3.295, 17.29], [5.224, 6.883, 23.236], [7.109, 6.942, 19.223], [2.559, 5.134, 22.134], [6.597, 3.499, 19.546], [0.148, 6.085, 19.776], [3.665, 6.814, 19.255], [6.69, 3.384, 21.846], [10.477, 6.883, 23.231], [0.088, 2.12, 15.462], [8.928, 4.021, 16.096], [3.451, 10.412, 18.117], [4.796, 2.718, 19.12], [9.216, 3.382, 21.652], [2.238, 6.13, 16.404], [1.479, 0.478, 18.501], [7.807, 5.134, 22.135], [4.561, 9.974, 19.674], [9.219, 10.382, 21.652], [1.12, 5.134, 23.657], [9.302, 6.963, 18.622], [8.372, 10.475, 19.143], [1.12, 1.632, 23.663], [6.376, 8.635, 23.661], [6.693, 10.382, 21.844], [5.219, 3.384, 23.233], [6.816, 7.106, 17.3], [8.704, 9.541, 17.249], [6.695, 6.885, 21.849], [5.227, 10.382, 23.234], [1.443, 10.384, 21.847], [3.97, 10.38, 21.653], [5.427, 5.566, 19.198], [9.22, 6.885, 21.649], [9.823, 1.428, 18.041], [2.562, 8.635, 22.136], [2.556, 1.634, 22.136], [6.311, 10.467, 18.566], [0.106, 9.629, 19.139], [1.446, 6.885, 21.842], [0.11, 4.336, 18.997], [10.47, 3.382, 23.236], [0.835, 10.129, 16.639], [7.812, 8.634, 22.137], [1.127, 8.632, 23.659], [2.949, 8.629, 20.047], [10.427, 4.189, 14.02], [3.271, 4.848, 17.736], [3.753, 4.312, 12.965], [5.676, 8.003, 14.609], [5.412, 5.436, 16.5], [5.635, 6.469, 10.214], [0.991, 4.616, 16.108], [2.458, 5.232, 20.095], [2.957, 0.384, 13.286], [5.358, 1.651, 17.163], [3.827, 7.343, 17.245], [1.348, 9.139, 14.362], [2.367, 1.689, 15.554], [5.504, 9.033, 16.668], [9.479, 10.19, 14.123], [7.734, 1.6, 15.96]]}, "structure_after_r2SCAN": {"cell_angstrom": [10.5, 10.5, 29.0], "elements": "Si O Si O O O O O O Si O O Si O O O Si O O O Si O O O Si O O O O O Si O Si Si Si Si Si Si O O O O O Si Si O O O Si O O Si O Si Si O O Si O Si O O O O Si O O O O O Si O O Hf O O O O O O O O Hf Hf O Hf O O Hf O O O O O O O O O Hf Hf Hf Hf Hf Hf Hf O Hf O O O O O Hf Hf Hf Hf O O O Hf O O O Hf O O O Hf O O O O O Hf Hf O O O O Hf O Hf O O La O La O La Na O O O Na O Na Na La O O", "tags": "0010100110000100011111110000010100001110001101101101011001100100011011102112212211121121212121122212121112211112112122112222112222121221121212211111111111111111", "positions_angstrom": [[4.132, 8.754, 6.039], [2.688, 8.373, 5.337], [9.43, 0.425, 12.611], [7.721, 10.191, 6.4], [9.028, 9.784, 11.505], [3.812, 10.216, 6.647], [1.936, 1.716, 6.157], [4.885, 1.828, 10.202], [3.527, 10.145, 10.508], [5.612, 3.394, 6.751], [0.353, 2.418, 8.247], [10.269, 0.332, 6.753], [8.254, 7.881, 8.574], [9.558, 2.918, 10.397], [8.756, 3.938, 8.009], [3.432, 5.638, 8.457], [9.342, 2.672, 8.84], [2.35, 1.9, 10.915], [1.462, 5.805, 12.633], [7.071, 3.089, 10.569], [3.442, 8.694, 11.168], [4.881, 4.501, 10.773], [8.602, 4.349, 12.425], [1.331, 6.53, 10.094], [0.407, 1.832, 6.709], [3.043, 1.366, 8.427], [9.001, 9.326, 8.557], [4.945, 4.82, 6.327], [0.233, 7.231, 5.658], [1.997, 8.336, 11.86], [9.237, 6.753, 6.097], [3.651, 7.713, 9.881], [8.638, 3.799, 6.382], [2.546, 6.866, 9.082], [3.883, 5.871, 6.902], [1.753, 7.31, 6.184], [1.04, 6.974, 11.651], [7.355, 3.592, 15.859], [4.74, 2.384, 13.136], [9.83, 2.774, 5.882], [2.514, 5.866, 6.007], [5.71, 3.415, 8.355], [1.897, 2.962, 13.265], [1.929, 1.576, 12.448], [7.04, 8.724, 6.181], [6.183, 4.221, 14.946], [0.509, 0.79, 12.407], [8.46, 1.379, 8.363], [5.58, 3.28, 9.994], [8.495, 1.72, 12.417], [4.424, 7.41, 6.927], [8.588, 8.231, 11.557], [5.634, 8.903, 5.377], [5.849, 8.692, 13.154], [8.362, 3.082, 11.518], [9.16, 6.843, 7.72], [8.917, 5.226, 5.669], [3.448, 1.18, 9.98], [7.994, 7.564, 10.136], [3.354, 1.25, 6.858], [6.888, 8.104, 7.702], [9.956, 7.391, 11.891], [7.098, 3.296, 6.085], [4.581, 2.198, 6.347], [8.854, 0.055, 7.513], [4.482, 0.76, 15.298], [5.643, 10.312, 13.12], [1.863, 7.658, 7.804], [7.28, 8.145, 12.514], [4.69, 8.18, 12.075], [4.547, 0.912, 13.703], [8.114, 7.74, 5.434], [9.082, 2.129, 23.432], [9.346, 0.946, 15.86], [7.686, 5.579, 19.845], [6.273, 2.126, 23.482], [9.083, 5.631, 23.429], [7.75, 9.193, 19.858], [1.343, 3.878, 21.67], [3.838, 9.127, 23.433], [5.216, 8.641, 19.148], [1.72, 2.834, 17.537], [10.354, 8.764, 17.39], [10.377, 10.876, 23.058], [7.539, 2.266, 19.808], [2.81, 3.889, 19.014], [3.833, 2.134, 23.428], [3.442, 5.902, 14.83], [7.71, 2.128, 21.959], [6.79, 3.915, 17.403], [3.874, 7.377, 21.473], [0.736, 7.918, 15.768], [9.089, 9.129, 23.432], [2.271, 2.037, 19.864], [1.303, 7.449, 18.328], [3.83, 5.631, 23.433], [6.272, 5.627, 23.483], [3.868, 3.884, 21.473], [-0.135, 3.716, 17.116], [5.127, 7.378, 23.059], [7.018, 7.41, 19.093], [2.462, 5.629, 21.957], [6.463, 3.972, 19.36], [0.075, 6.524, 19.618], [3.562, 7.296, 19.058], [6.593, 3.878, 21.669], [10.38, 7.378, 23.054], [-0.012, 2.471, 15.322], [8.776, 4.379, 15.855], [3.359, 10.914, 17.932], [4.651, 3.211, 18.936], [9.119, 3.877, 21.475], [2.135, 6.52, 16.212], [1.382, 0.908, 18.372], [7.71, 5.628, 21.958], [4.444, 10.47, 19.502], [9.122, 10.876, 21.475], [1.023, 5.628, 23.48], [9.222, 7.407, 18.496], [8.262, 10.956, 18.996], [1.023, 2.127, 23.486], [6.279, 9.129, 23.484], [6.596, 10.877, 21.666], [5.122, 3.878, 23.056], [6.79, 7.543, 17.175], [8.58, 9.96, 17.121], [6.598, 7.379, 21.672], [5.13, 10.876, 23.057], [1.346, 10.878, 21.67], [3.873, 10.875, 21.476], [5.318, 6.048, 19.014], [9.123, 7.379, 21.472], [9.646, 1.866, 17.874], [2.465, 9.129, 21.959], [2.459, 2.128, 21.959], [6.204, 10.952, 18.41], [0.004, 10.077, 18.993], [1.349, 7.38, 21.664], [0.05, 4.785, 18.795], [10.373, 3.877, 23.059], [0.744, 10.56, 16.514], [7.715, 9.128, 21.96], [1.03, 9.126, 23.482], [2.844, 9.137, 19.855], [10.397, 4.373, 13.849], [3.15, 5.301, 17.565], [3.867, 4.438, 13.001], [5.649, 8.075, 14.597], [5.346, 5.919, 16.336], [5.7, 6.578, 10.335], [0.84, 5.035, 15.927], [2.342, 5.718, 19.921], [2.955, 0.502, 13.197], [5.183, 2.088, 17.007], [3.731, 7.778, 17.052], [1.199, 9.453, 14.206], [2.236, 1.756, 15.494], [5.498, 9.447, 16.57], [9.331, 10.367, 14.119], [7.589, 1.985, 15.753]]}, "run_times": ["melt and quench of 2 cells with the learned potential PET-MAD, 64 runs (160 atoms): 2,275 to 6,032 s each on 4 vCPUs (AMD EPYC, Intel Xeon).", "r²SCAN relaxation, 125 runs (160 atoms): 146 to 963 s each on 16 vCPUs (AMD EPYC, Intel Xeon).", "HSE06 single point, 4 runs (160 atoms): 442 to 851 s each on 16 vCPUs (AMD EPYC, Intel Xeon)."]}